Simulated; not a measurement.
{"formula": "Gd3GaO6", "space_group": "Cmc2_1", "property": "a calculation that gave no result", "of": {"calculation": "magnetocrystalline anisotropy", "settings": {"functional": "r2SCAN", "self-consistent": true}}, "method": {"name": "magnetocrystalline anisotropy, for the crystal as relaxed in r²SCAN", "program": "dft"}, "notes": ["The remaining notes are on the crystal's structure and ground state.", "The gap in r²SCAN is typically 20 to 30% too narrow, by our tests.", "r²SCAN can choose the wrong magnetic order, or give one to a crystal that really has none."], "caution": "The crystal's structure or ground state is in some doubt; see the notes after the results.", "structure": {"cell": {"a": 8.984, "b": 11.264, "c": 5.477}, "sites": [["Gd", "4a", 0, 0.1032, 0], ["Gd", "8b", 0.193, 0.3944, 0.0452], ["Ga", "4a", 0, 0.3074, 0.5777], ["O", "4a", 0, 0.2846, 0.2456], ["O", "4a", 0, 0.4594, 0.7142], ["O", "8b", 0.1563, 0.2375, 0.7508], ["O", "8b", 0.16, 0.0152, 0.2741]], "relaxed_in": "r²SCAN", "starting_structure": "a measured one from the Crystallography Open Database"}, "ground_state": {"method": "r²SCAN", "program": "dft", "energy_above_hull_meV_per_atom": 0, "magnetic_order": "antiferromagnetic", "kind_of_order_is_decided_in_this_method": false}, "notes_on_the_results": {"notes": ["The anisotropy is not settled, since the spins' response to spin–orbit coupling comes out unstable. An unstable response may be the method's fault, or the calculated collinear order may be no minimum.", "The remaining notes are on the crystal's structure and ground state.", "The magnetic order is undecided, since the lowest states are too close to rank with confidence."]}, "run_times": {"this_calculation": ["r²SCAN single point with force-theorem magnetic anisotropy, stopped by an error, 3 runs (20 atoms, 54 k-points, spin-polarised): 51 s to 1.9 min each on 16 vCPUs (AMD EPYC), summing to 3.8 min."]}}